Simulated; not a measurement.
{"formula": "Cs2NaAlH6", "space_group": "Fm-3m", "property": "band gap", "method": {"name": "HSE06, without phonons or spin–orbit coupling, but for the values that name the coupling", "program": "dft", "known_error": "In our tests on 150 semiconductors to which it gave 1 to 4 eV, HSE06 missed the measured gap by 0.3 eV on average, and was up to about 1 eV too narrow in ionic ones."}, "values": {"band_gap_eV": 3.16, "gap_type": "indirect", "valence_top_at": "X", "conduction_bottom_at": "Γ", "least_direct_gap_eV": 3.59, "least_direct_gap_at": "Γ", "band_gap_with_spin_orbit_eV": 3.16}, "structure": {"cell": {"a": 8.592}, "sites": [["Cs", "8c", 0.25, 0.25, 0.25], ["Na", "4a", 0, 0, 0], ["Al", "4b", 0.5, 0.5, 0.5], ["H", "24e", 0.2916, 0, 0]], "relaxed_in": "r²SCAN", "starting_structure": "a calculated one from the Materials Project"}, "ground_state": {"method": "r²SCAN", "program": "dft", "energy_above_hull_meV_per_atom": 10, "band_gap_eV": 2.74, "magnetic_order": "none"}, "notes_on_the_results": {"notes": ["Spin–orbit coupling doesn't change the gap in r²SCAN on this structure, and so is taken not to change HSE06's.", "The remaining notes are on the crystal's structure and ground state.", "The crystal lies 10 meV per atom above another structure of this formula, one built by analogy with a form of Cs₂NaAlF₆, in space group R-3m."]}, "run_times": {"this_property": ["HSE06 single point (10 atoms, 4×4×4 k-mesh): 5 s on 16 vCPUs (Intel Xeon).", "r²SCAN+SOC single point with band energies (10 atoms, 4×4×4 k-mesh, with a search for the band edges over many further k-points): 9 s on 16 vCPUs (Intel Xeon).", "Together these used 3.7 vCPU-minutes.", "Of these, the runs added for a study of the band edges with spin–orbit coupling (methods run: r²SCAN+SOC) used 2.4 vCPU-minutes.", "A calculation may also rest on runs that weren't added for it."]}}